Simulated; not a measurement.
{"series": "Cd on Nb's site in different crystals", "what_changes": "the host, in order of its band gap", "about": "These values are gathered from the members' own records, and the series may have further members that aren't given here. A pair of members is compared in the methods that have both. The methods disagree on it if two put it in opposite orders, each by more than any stated margin, and it's otherwise too close to tell if one is within that margin. Signs are counted likewise. A percentage is null where the mean size is within the margin. Agreement between methods doesn't show that they're right.", "quantities": [{"quantity": "the donor level, at which it stops being positive, in eV below the conduction-band bottom", "methods_and_checks": ["Each member is one guest atom in a supercell at one k-point, corrected for the cell's size, and usually by a larger cell in r²SCAN, which in narrow gaps has four. With VASP its structures were searched for in PBEsol and relaxed in r²SCAN, with rVV10 where that is named. The hybrids HSE06 and DD-RSH-CAM, in our DFT code, start mainly from those and from each other's, and r²SCAN's levels are set against HSE06's band edges, so the three aren't independent. Spin–orbit coupling is left out. Where an element has several sites, members may be on different ones. A value that isn't settled is left out, and the members' own records have further doubts. On 104 measured levels r²SCAN was 14% of the gap off on average, which passed our mark. It missed on 3d metals on a site and in Ge. On 105 measured levels HSE06 was 13% of the gap off on average, which passed our mark. It missed on 3d metals on a site, on interstitials and in Ge. On 98 measured levels DD-RSH-CAM was 16% of the gap off on average, which passed our mark. It missed on 3d metals on a site, on interstitials, in Ge, on single acceptors, on interstitial hydrogen and on 3d metals. The tests of the method as it's run here weren't blind: the calculation, and our rules for which values count, were refined after results on those cases had been seen, though nothing was fitted to them. In earlier blind tests against measurement, all three passed our mark on hydrogen and missed it on single donors, and r²SCAN passed it on 3d metals and missed it on single acceptors. A level in the gap is never negative, so the tally of signs says nothing here."], "members": [{"member": "Nb2O5 (C2/c)", "note": "It is (+1/−3) in r²SCAN and HSE06.", "r²SCAN": 2.53, "HSE06": 2.51, "DD-RSH-CAM": 2.71}, {"member": "LiNbO3 (R3c)", "note": "It is (+1/−2) in r²SCAN and DD-RSH-CAM. It is (+1/−3) in HSE06. It rests on a trapped carrier's orbital in r²SCAN.", "r²SCAN": 3.5, "HSE06": 3.43, "DD-RSH-CAM": 3.75}], "agreement": {"margin": 0.05, "all methods": {"on_each_member's_sign": {"agree": 2, "disagree": 0}, "on_each_pair's_order": {"agree": 1, "disagree": 0}}, "HSE06 against r²SCAN": {"on_each_member's_sign": {"agree": 2, "disagree": 0}, "on_each_pair's_order": {"agree": 1, "disagree": 0}, "mean_difference": -0.045, "mean_absolute_difference_as_percent_of_the_mean_size": 1.5, "mean_absolute_difference_in_changes_between_members_as_percent_of_their_mean_size": 5.2}, "DD-RSH-CAM against r²SCAN": {"on_each_member's_sign": {"agree": 2, "disagree": 0}, "on_each_pair's_order": {"agree": 1, "disagree": 0}, "mean_difference": 0.215, "mean_absolute_difference_as_percent_of_the_mean_size": 7.1, "mean_absolute_difference_in_changes_between_members_as_percent_of_their_mean_size": 7.2}}}, {"quantity": "the acceptor level, at which it turns negative, in eV above the valence-band top", "methods_and_checks": ["Each member is one guest atom in a supercell at one k-point, corrected for the cell's size, and usually by a larger cell in r²SCAN, which in narrow gaps has four. With VASP its structures were searched for in PBEsol and relaxed in r²SCAN, with rVV10 where that is named. The hybrids HSE06 and DD-RSH-CAM, in our DFT code, start mainly from those and from each other's, and r²SCAN's levels are set against HSE06's band edges, so the three aren't independent. Spin–orbit coupling is left out. Where an element has several sites, members may be on different ones. A value that isn't settled is left out, and the members' own records have further doubts. On 104 measured levels r²SCAN was 14% of the gap off on average, which passed our mark. It missed on 3d metals on a site and in Ge. On 105 measured levels HSE06 was 13% of the gap off on average, which passed our mark. It missed on 3d metals on a site, on interstitials and in Ge. On 98 measured levels DD-RSH-CAM was 16% of the gap off on average, which passed our mark. It missed on 3d metals on a site, on interstitials, in Ge, on single acceptors, on interstitial hydrogen and on 3d metals. The tests of the method as it's run here weren't blind: the calculation, and our rules for which values count, were refined after results on those cases had been seen, though nothing was fitted to them. In earlier blind tests against measurement, all three passed our mark on hydrogen and missed it on single donors, and r²SCAN passed it on 3d metals and missed it on single acceptors. A level in the gap is never negative, so the tally of signs says nothing here."], "members": [{"member": "Nb2O5 (C2/c)", "note": "It is (+1/−3) in r²SCAN and HSE06. It is (0/−2) in DD-RSH-CAM.", "r²SCAN": 1.53, "HSE06": 1.57, "DD-RSH-CAM": 2.15}, {"member": "LiNbO3 (R3c)", "note": "It is (+1/−2) in r²SCAN and DD-RSH-CAM. It is (+1/−3) in HSE06. It rests on a trapped carrier's orbital in r²SCAN.", "r²SCAN": 1.53, "HSE06": 1.7, "DD-RSH-CAM": 2.45}], "agreement": {"margin": 0.05, "all methods": {"on_each_member's_sign": {"agree": 2, "disagree": 0}, "on_each_pair's_order": {"agree": 0, "disagree": 0, "too_close_to_tell": 1}}, "HSE06 against r²SCAN": {"on_each_member's_sign": {"agree": 2, "disagree": 0}, "on_each_pair's_order": {"agree": 0, "disagree": 0, "too_close_to_tell": 1}, "mean_difference": 0.105, "mean_absolute_difference_as_percent_of_the_mean_size": 6.9, "mean_absolute_difference_in_changes_between_members_as_percent_of_their_mean_size": null}, "DD-RSH-CAM against r²SCAN": {"on_each_member's_sign": {"agree": 2, "disagree": 0}, "on_each_pair's_order": {"agree": 0, "disagree": 0, "too_close_to_tell": 1}, "mean_difference": 0.77, "mean_absolute_difference_as_percent_of_the_mean_size": 50.3, "mean_absolute_difference_in_changes_between_members_as_percent_of_their_mean_size": null}}}, {"quantity": "formation energy from the elements at 0 K, with the Fermi level in mid-gap, in eV", "methods_and_checks": ["The guest comes from its element at 0 K, and any atom that it replaces returns to its own, so no compound limits their chemical potentials. The Fermi level is in the middle of HSE06's gap, and each method has its own lowest charge there. The elements have r²SCAN's structures and magnetic orders in each method, but for weak moments and moves worth under 0.05 eV, and any change that r²SCAN found in a larger supercell is added in each. Unless it's noted otherwise, the r²SCAN and rev-vdW-DF2 values are VASP's, shifted by our DFT code's difference from it on single points in r²SCAN. The HSE06 value comes from the same code and supercells as its levels, with no dispersion forces. The rev-vdW-DF2 value comes from single points in VASP on r²SCAN's structures and spins, at each charge within 0.5 eV of the lowest in r²SCAN. HSE06's and rev-vdW-DF2's formation energies haven't been checked against measurements."], "members": [{"member": "Nb2O5 (C2/c)", "note": "HSE06's value rests on elemental Nb, and a hybrid is poorly suited to a metal with partly filled d bands.", "r²SCAN": 8.76, "HSE06": 8.85, "rev-vdW-DF2": 8.44}, {"member": "LiNbO3 (R3c)", "note": "HSE06's value rests on elemental Nb, and a hybrid is poorly suited to a metal with partly filled d bands. The shift of VASP's values is 0.41 eV upwards.", "r²SCAN": 8.64, "HSE06": 8.74, "rev-vdW-DF2": 8.4}], "agreement": {"margin": 0.1, "all methods": {"on_each_member's_sign": {"agree": 2, "disagree": 0}, "on_each_pair's_order": {"agree": 0, "disagree": 0, "too_close_to_tell": 1}}, "HSE06 against r²SCAN": {"on_each_member's_sign": {"agree": 2, "disagree": 0}, "on_each_pair's_order": {"agree": 1, "disagree": 0}, "mean_difference": 0.095, "mean_absolute_difference_as_percent_of_the_mean_size": 1.1, "mean_absolute_difference_in_changes_between_members_as_percent_of_their_mean_size": 8.3}, "rev-vdW-DF2 against r²SCAN": {"on_each_member's_sign": {"agree": 2, "disagree": 0}, "on_each_pair's_order": {"agree": 0, "disagree": 0, "too_close_to_tell": 1}, "mean_difference": -0.28, "mean_absolute_difference_as_percent_of_the_mean_size": 3.2, "mean_absolute_difference_in_changes_between_members_as_percent_of_their_mean_size": 66.7}}}]}